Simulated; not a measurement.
{"formula": "BaLa2PdO5", "space_group": "P4/mbm", "property": "infrared spectrum", "method": {"name": "r²SCAN, from the harmonic vibrations at Γ and the Born charges", "program": "dft", "known_error": "In our tests of r²SCAN on 200 measured infrared and Raman lines of 41 crystals, half of the frequencies were within 1.6% and nine in ten within 7%, soft ones worst, but no intensity was compared with a measurement."}, "notes": ["By symmetry, the optical modes are 3A1g + 2B1g + 3B2g + 4Eg, seen in Raman spectra alone; 5A2u + 10Eu, seen in infrared spectra alone; and 3A1u + 2A2g + 4B1u + B2u, seen in neither.", "The lines are at their harmonic, transverse frequencies. Stability away from Γ wasn't calculated. Intensities are areas, averaged over directions and for a mole of the formula as it's written. A relative one has the largest as 100, and is null where symmetry forbids the line. Brackets give the direction of the field that is absorbed. Only the main shares of the kinetic energy are given. A line with no motion named may still stretch bonds.", "The remaining notes are on the crystal's structure and ground state.", "In our tests on compounds of Rh, Ir, Pd, Pt or Au with oxygen or a halogen, the gap in r²SCAN was typically 30 to 50% narrower than HSE06's, which may itself be too wide."], "caution": "Some of these results are doubtful; see the notes after them.", "values": {"infrared_active_lines": 15, "strongest_line_cm-1": 548, "its_intensity_km_per_mol": 1612, "total_intensity_km_per_mol": 7591, "highest_polar_longitudinal_frequency_cm-1": 660, "lines": [{"frequency_cm-1": 74, "symmetry": "B1g", "relative_intensity": null, "raman_active": true, "kinetic_energy": "La 100%"}, {"frequency_cm-1": 77, "symmetry": "Eu (⊥ c)", "relative_intensity": 2, "raman_active": false, "kinetic_energy": "Ba 92%"}, {"frequency_cm-1": 79, "symmetry": "A1u", "relative_intensity": null, "raman_active": false, "kinetic_energy": "Ba 98%"}, {"frequency_cm-1": 81, "symmetry": "Eu (⊥ c)", "relative_intensity": 7, "raman_active": false, "kinetic_energy": "Ba 79%"}, {"frequency_cm-1": 82, "symmetry": "A2u (∥ c)", "relative_intensity": 15, "raman_active": false, "kinetic_energy": "Ba 71%"}, {"frequency_cm-1": 108, "symmetry": "B1u", "relative_intensity": null, "raman_active": false, "kinetic_energy": "La 99%"}, {"frequency_cm-1": 112, "symmetry": "Eu (⊥ c)", "relative_intensity": 45, "raman_active": false, "kinetic_energy": "Pd 57%, La 24%, O 17%", "motion": "shifts PdO₄ groups"}, {"frequency_cm-1": 113, "symmetry": "Eg", "relative_intensity": null, "raman_active": true, "kinetic_energy": "La 87%"}, {"frequency_cm-1": 122, "symmetry": "A1u", "relative_intensity": null, "raman_active": false, "kinetic_energy": "O 99%"}, {"frequency_cm-1": 144, "symmetry": "Eu (⊥ c)", "relative_intensity": 22, "raman_active": false, "kinetic_energy": "La 47%, Pd 38%, O 15%"}, {"frequency_cm-1": 149, "symmetry": "A1g", "relative_intensity": null, "raman_active": true, "kinetic_energy": "La 100%"}, {"frequency_cm-1": 160, "symmetry": "B1u", "relative_intensity": null, "raman_active": false, "kinetic_energy": "Pd 71%, O 29%", "motion": "shifts PdO₄ groups"}, {"frequency_cm-1": 163, "symmetry": "A2g", "relative_intensity": null, "raman_active": false, "kinetic_energy": "La 75%, O 25%"}, {"frequency_cm-1": 167, "symmetry": "Eg", "relative_intensity": null, "raman_active": true, "kinetic_energy": "O 88%", "motion": "turns PdO₄ groups"}, {"frequency_cm-1": 181, "symmetry": "Eu (⊥ c)", "relative_intensity": 10, "raman_active": false, "kinetic_energy": "La 59%, Pd 23%, O 15%"}, {"frequency_cm-1": 193, "symmetry": "A2u (∥ c)", "relative_intensity": 8, "raman_active": false, "kinetic_energy": "O 40%, Pd 34%, La 25%"}, {"frequency_cm-1": 202, "symmetry": "B1g", "relative_intensity": null, "raman_active": true, "kinetic_energy": "O 100%", "motion": "turns PdO₄ groups"}, {"frequency_cm-1": 217, "symmetry": "Eg", "relative_intensity": null, "raman_active": true, "kinetic_energy": "O 100%", "motion": "turns PdO₄ groups"}, {"frequency_cm-1": 222, "symmetry": "Eu (⊥ c)", "relative_intensity": 88, "raman_active": false, "kinetic_energy": "O 70%, Pd 26%", "motion": "bends PdO₄ groups"}, {"frequency_cm-1": 231, "symmetry": "B2u", "relative_intensity": null, "raman_active": false, "kinetic_energy": "O 100%", "motion": "bends PdO₄ groups"}, {"frequency_cm-1": 232, "symmetry": "B2g", "relative_intensity": null, "raman_active": true, "kinetic_energy": "La 98%"}, {"frequency_cm-1": 248, "symmetry": "A2u (∥ c)", "relative_intensity": 34, "raman_active": false, "kinetic_energy": "O 67%, La 25%"}, {"frequency_cm-1": 277, "symmetry": "A2g", "relative_intensity": null, "raman_active": false, "kinetic_energy": "O 75%, La 25%", "motion": "turns PdO₄ groups"}, {"frequency_cm-1": 298, "symmetry": "Eu (⊥ c)", "relative_intensity": 31, "raman_active": false, "kinetic_energy": "O 95%", "motion": "stretches La–O"}, {"frequency_cm-1": 318, "symmetry": "B1u", "relative_intensity": null, "raman_active": false, "kinetic_energy": "O 87%", "motion": "bends PdO₄ groups"}, {"frequency_cm-1": 324, "symmetry": "A1u", "relative_intensity": null, "raman_active": false, "kinetic_energy": "O 99%"}, {"frequency_cm-1": 326, "symmetry": "A2u (∥ c)", "relative_intensity": 23, "raman_active": false, "kinetic_energy": "O 81%, Pd 19%", "motion": "bends PdO₄ groups"}, {"frequency_cm-1": 332, "symmetry": "Eu (⊥ c)", "relative_intensity": 10, "raman_active": false, "kinetic_energy": "O 84%", "motion": "bends PdO₄ groups"}, {"frequency_cm-1": 350, "symmetry": "A1g", "relative_intensity": null, "raman_active": true, "kinetic_energy": "O 100%", "motion": "bends PdO₄ groups"}, {"frequency_cm-1": 363, "symmetry": "B2g", "relative_intensity": null, "raman_active": true, "kinetic_energy": "O 100%", "motion": "bends PdO₄ groups"}, {"frequency_cm-1": 394, "symmetry": "Eu (⊥ c)", "relative_intensity": 6, "raman_active": false, "kinetic_energy": "O 95%", "motion": "stretches La–O"}, {"frequency_cm-1": 544, "symmetry": "B1u", "relative_intensity": null, "raman_active": false, "kinetic_energy": "O 84%, Pd 16%", "motion": "stretches Pd–O antisymmetrically"}, {"frequency_cm-1": 548, "symmetry": "A2u (∥ c)", "relative_intensity": 100, "raman_active": false, "kinetic_energy": "O 86%", "motion": "stretches Pd–O antisymmetrically"}, {"frequency_cm-1": 574, "symmetry": "Eg", "relative_intensity": null, "raman_active": true, "kinetic_energy": "O 100%", "motion": "stretches Pd–O antisymmetrically"}, {"frequency_cm-1": 611, "symmetry": "Eu (⊥ c)", "relative_intensity": 70, "raman_active": false, "kinetic_energy": "O 90%", "motion": "stretches Pd–O antisymmetrically"}, {"frequency_cm-1": 650, "symmetry": "A1g", "relative_intensity": null, "raman_active": true, "kinetic_energy": "O 100%", "motion": "stretches Pd–O symmetrically"}, {"frequency_cm-1": 662, "symmetry": "B2g", "relative_intensity": null, "raman_active": true, "kinetic_energy": "O 99%", "motion": "stretches Pd–O symmetrically"}]}, "structure": {"cell": {"a": 6.886, "c": 5.939}, "sites": [["Ba", "2a", 0, 0, 0], ["La", "4h", 0.1747, 0.6747, 0.5], ["Pd", "2d", 0, 0.5, 0], ["O", "2b", 0, 0, 0.5], ["O", "8k", 0.3581, 0.8581, 0.2448]], "relaxed_in": "r²SCAN", "starting_structure": "a calculated one from the Open Quantum Materials Database"}, "ground_state": {"method": "r²SCAN", "program": "dft", "energy_above_hull_meV_per_atom": 0, "magnetic_order": "none"}, "notes_on_the_results": {"notes": ["The second strongest line, at 222 cm⁻¹, is 88% as strong as the strongest, so a small error could make them change places.", "The Born charges, as means over directions and each element's atoms, are 2.83 for Ba, 4.41 for La, 1.10 for Pd and −2.55 for O."]}, "run_times": {"this_property": ["r²SCAN DFPT Γ-point phonons, permittivity and Born charges with their ground state (18 atoms, 48 k-points, further k-points of its own for the field's response): 34 s on 16 vCPUs (AMD EPYC)."]}}